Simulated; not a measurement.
{"formula": "Ni2RuIr", "space_group": "Cm", "property": "Mössbauer parameters", "of": {"nucleus": "99Ru"}, "method": {"name": "r²SCAN", "program": "dft", "known_error": "In our tests its isomer shifts missed 11 measured ones by 0.06 mm/s on average, of a range of 1.9."}, "notes": ["The parameters are for atoms at rest. Velocities are for the γ ray of 89.4 keV. The coupling is eQVzz, for the excited level's tabulated quadrupole moment Q of +231 mb (Stone, IAEA, INDC(NDS)-0833, 2021).", "The isomer shift is against Ru metal, from the density at the nucleus by a straight line that is fitted to the measured shifts of 11 sites. Four of those are complex ions, which we calculated in salts of our own choice. We haven't compared this nucleus's calculated couplings with measured ones.", "Spin–orbit coupling is left out, which can move the gradients at and beside Ir. In our tests it moved some heavy elements' by next to nothing, and Bi's in Bi₂Se₃ by over half."], "values": {"sites": {"Ru": {"isomer_shift_mm_per_s": -0.01, "quadrupole_coupling_mm_per_s": -0.12, "Vzz_1e21_V_per_m2": -1.54, "asymmetry": 0.61, "Vzz_axis": "along b (towards a neighbouring Ru)"}}}, "structure": {"cell": {"a": 8.62, "b": 2.64, "c": 4.38, "beta": 100.51}, "sites": [["Ni", "2a", 0, 0, 0], ["Ni", "2a", 0.253, 0, 0.7722], ["Ru", "2a", 0.5013, 0, 0.5074], ["Ir", "2a", 0.751, 0, 0.2672]], "relaxed_in": "r²SCAN", "starting_structure": "a calculated one from the Alexandria database"}, "ground_state": {"method": "r²SCAN", "program": "dft", "energy_above_hull_meV_per_atom": 73, "magnetic_order": "none"}, "notes_on_the_results": {"notes": ["By Löwdin's projections, Ru's d orbitals hold 7.29 electrons, and dxy + dx²−y² − (dxz + dyz)/2 − dz² is −0.03, with z along the axis of Vzz. These counts move charge from anions to cations, so they compare only between sites with like neighbours, and to about 0.03 electron. A positive imbalance makes Vzz more positive, but uneven p orbitals, which aren't counted, often outweigh it."]}, "run_times": {"this_property": ["r²SCAN single point with electric field gradients, 2 runs (4 atoms): 39 s (8,192 k-points) and 1.9 min (21,296 k-points) on 16 vCPUs (Intel Xeon).", "r²SCAN single point (4 atoms, 4,320 k-points): 31 s on 16 vCPUs (Intel Xeon).", "Together these used 49 vCPU-minutes."]}}